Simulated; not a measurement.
{"series": "Core levels after adsorption of trimethylsilyl compounds, Me3SiX, on fluorinated monoclinic HfO₂(-111), with 18.3 F per nm²", "what_changes": "the group X", "about": "These values are gathered from the members' own records, and the series may have further members that aren't given here. A pair of members is compared in the methods that have both. The methods disagree on it if two put it in opposite orders, each by more than any stated margin, and it's otherwise too close to tell if one is within that margin. Signs are counted likewise. A percentage is null where the mean size is within the margin. Agreement between methods doesn't show that they're right.", "quantities": [{"quantity": "Si 2p3/2 binding energy from the clean face's vacuum level, in eV", "methods_and_checks": ["Plane-wave PAW DFT in VASP 6.6.1, as the difference of total energies with and without a core hole, corrected on a surface for the hole's periodic images. Each functional takes the same structure, which r²SCAN+rVV10 in our DFT code relaxed, mostly from a learned potential's proposal. Each element's binding energies are tied to one measured line, so the functionals' agreement on their size shows little, and it's their changes between members that test them. The runs have a frozen core, and on our test molecules r²SCAN's 2p shifts of Al, Si, P and S were on average 6 to 7% larger than all-electron PySCF's, by up to 0.6 eV, and some metals' were off by as large a share or more. A small shift whose initial- and final-state parts nearly cancel can be off by a larger one. A member with unlike atoms of an element gives the sort that its note names. Unless the quantity names an element, that atom can be of another element from one member to the next, as the one that binds comes first. Outside metals each face has its own zero, its vacuum level, so a change of binding energy between faces includes that of their potentials, and spectra wouldn't show it as it stands. Members can differ in their site and coverage, and their own records have the known errors."], "members": [{"member": "SiHMe3", "note": "2p3/2 of Si in SiHMe3, bonded to H and 3 C; its sort is unchecked against measurements", "r²SCAN": 106.4, "HSE06": 106.47, "PBEsol": 106.35}, {"member": "SiMe3Cl", "note": "2p3/2 of Si in SiMe3Cl, bonded to 3 C and Cl; its sort is unchecked against measurements", "r²SCAN": 108.08, "HSE06": 108.19, "PBEsol": 107.96}, {"member": "SiMe3(OMe)", "note": "2p3/2 of Si in SiMe3(OMe), bonded to O and 3 C; its sort is unchecked against measurements", "r²SCAN": 108.13, "HSE06": 108.22, "PBEsol": 108.02}, {"member": "SiMe3(NMe2)", "note": "2p3/2 of Si in SiMe3(NMe2), bonded to N and 3 C; its sort is unchecked against measurements", "r²SCAN": 108.09, "HSE06": 108.19, "PBEsol": 107.99}], "agreement": {"margin": 0.1, "all methods": {"on_each_member's_sign": {"agree": 4, "disagree": 0}, "on_each_pair's_order": {"agree": 3, "disagree": 0, "too_close_to_tell": 3}}, "HSE06 against r²SCAN": {"on_each_member's_sign": {"agree": 4, "disagree": 0}, "on_each_pair's_order": {"agree": 3, "disagree": 0, "too_close_to_tell": 3}, "mean_difference": 0.0925, "mean_absolute_difference_as_percent_of_the_mean_size": 0.1, "mean_absolute_difference_in_changes_between_members_as_percent_of_their_mean_size": 2.5}, "PBEsol against r²SCAN": {"on_each_member's_sign": {"agree": 4, "disagree": 0}, "on_each_pair's_order": {"agree": 3, "disagree": 0, "too_close_to_tell": 3}, "mean_difference": -0.095, "mean_absolute_difference_as_percent_of_the_mean_size": 0.1, "mean_absolute_difference_in_changes_between_members_as_percent_of_their_mean_size": 4.2}}}, {"quantity": "shift of the named atom's line from the free molecule's, in eV", "methods_and_checks": ["Plane-wave PAW DFT in VASP 6.6.1, as the difference of total energies with and without a core hole, corrected on a surface for the hole's periodic images. Each functional takes the same structure, which r²SCAN+rVV10 in our DFT code relaxed, mostly from a learned potential's proposal. Each element's binding energies are tied to one measured line, so the functionals' agreement on their size shows little, and it's their changes between members that test them. The runs have a frozen core, and on our test molecules r²SCAN's 2p shifts of Al, Si, P and S were on average 6 to 7% larger than all-electron PySCF's, by up to 0.6 eV, and some metals' were off by as large a share or more. A small shift whose initial- and final-state parts nearly cancel can be off by a larger one. A member with unlike atoms of an element gives the sort that its note names. Unless the quantity names an element, that atom can be of another element from one member to the next, as the one that binds comes first. Outside metals each face has its own zero, its vacuum level, so a change of binding energy between faces includes that of their potentials, and spectra wouldn't show it as it stands. Members can differ in their site and coverage, and their own records have the known errors."], "members": [{"member": "SiHMe3", "note": "2p3/2 of Si in SiHMe3, bonded to H and 3 C; counted from free SiHMe3's Si bonded to H and 3 C; its sort is unchecked against measurements", "r²SCAN": 0.43, "HSE06": 0.49, "PBEsol": 0.36}, {"member": "SiMe3Cl", "note": "2p3/2 of Si in SiMe3Cl, bonded to 3 C and Cl; counted from free SiMe3Cl's Si bonded to 3 C and Cl; its sort is unchecked against measurements", "r²SCAN": 1.17, "HSE06": 1.24, "PBEsol": 1.07}, {"member": "SiMe3(OMe)", "note": "2p3/2 of Si in SiMe3(OMe), bonded to O and 3 C; counted from free SiMe3(OMe)'s Si bonded to O and 3 C; its sort is unchecked against measurements", "r²SCAN": 1.81, "HSE06": 1.88, "PBEsol": 1.71}, {"member": "SiMe3(NMe2)", "note": "2p3/2 of Si in SiMe3(NMe2), bonded to N and 3 C; counted from free SiMe3(NMe2)'s Si bonded to N and 3 C; its sort is unchecked against measurements", "r²SCAN": 2.23, "HSE06": 2.31, "PBEsol": 2.13}], "agreement": {"margin": 0.1, "all methods": {"on_each_member's_sign": {"agree": 4, "disagree": 0}, "on_each_pair's_order": {"agree": 6, "disagree": 0}}, "HSE06 against r²SCAN": {"on_each_member's_sign": {"agree": 4, "disagree": 0}, "on_each_pair's_order": {"agree": 6, "disagree": 0}, "mean_difference": 0.07, "mean_absolute_difference_as_percent_of_the_mean_size": 5.0, "mean_absolute_difference_in_changes_between_members_as_percent_of_their_mean_size": 1.0}, "PBEsol against r²SCAN": {"on_each_member's_sign": {"agree": 4, "disagree": 0}, "on_each_pair's_order": {"agree": 6, "disagree": 0}, "mean_difference": -0.0925, "mean_absolute_difference_as_percent_of_the_mean_size": 6.6, "mean_absolute_difference_in_changes_between_members_as_percent_of_their_mean_size": 1.5}}}, {"quantity": "C 1s binding energy from the clean face's vacuum level, in eV", "methods_and_checks": ["Plane-wave PAW DFT in VASP 6.6.1, as the difference of total energies with and without a core hole, corrected on a surface for the hole's periodic images. Each functional takes the same structure, which r²SCAN+rVV10 in our DFT code relaxed, mostly from a learned potential's proposal. Each element's binding energies are tied to one measured line, so the functionals' agreement on their size shows little, and it's their changes between members that test them. The runs have a frozen core, and on our test molecules r²SCAN's 2p shifts of Al, Si, P and S were on average 6 to 7% larger than all-electron PySCF's, by up to 0.6 eV, and some metals' were off by as large a share or more. A small shift whose initial- and final-state parts nearly cancel can be off by a larger one. A member with unlike atoms of an element gives the sort that its note names. Unless the quantity names an element, that atom can be of another element from one member to the next, as the one that binds comes first. Outside metals each face has its own zero, its vacuum level, so a change of binding energy between faces includes that of their potentials, and spectra wouldn't show it as it stands. Members can differ in their site and coverage, and their own records have the known errors."], "members": [{"member": "SiHMe3", "note": "1s of C in SiHMe3, bonded to 3 H and Si; its sort is unchecked against measurements", "r²SCAN": 289.81, "HSE06": 289.85, "PBEsol": 289.82}, {"member": "SiMe3Cl", "note": "1s of C in SiMe3Cl, bonded to 3 H and Si; its sort is unchecked against measurements", "r²SCAN": 290.97, "HSE06": 291.05, "PBEsol": 290.93}, {"member": "SiMe3(OMe)", "note": "1s of C in SiMe3(OMe), bonded to 3 H and O; its sort is unchecked against measurements", "r²SCAN": 293.46, "HSE06": 293.55, "PBEsol": 293.29}, {"member": "SiMe3(NMe2)", "note": "1s of C in SiMe3(NMe2), bonded to 3 H and N; its sort is unchecked against measurements", "r²SCAN": 292.69, "HSE06": 292.79, "PBEsol": 292.57}], "agreement": {"margin": 0.1, "all methods": {"on_each_member's_sign": {"agree": 4, "disagree": 0}, "on_each_pair's_order": {"agree": 6, "disagree": 0}}, "HSE06 against r²SCAN": {"on_each_member's_sign": {"agree": 4, "disagree": 0}, "on_each_pair's_order": {"agree": 6, "disagree": 0}, "mean_difference": 0.0775, "mean_absolute_difference_as_percent_of_the_mean_size": 0.0, "mean_absolute_difference_in_changes_between_members_as_percent_of_their_mean_size": 1.5}, "PBEsol against r²SCAN": {"on_each_member's_sign": {"agree": 4, "disagree": 0}, "on_each_pair's_order": {"agree": 6, "disagree": 0}, "mean_difference": -0.08, "mean_absolute_difference_as_percent_of_the_mean_size": 0.0, "mean_absolute_difference_in_changes_between_members_as_percent_of_their_mean_size": 4.9}}}, {"quantity": "shift from the substrate's own line, of a surface atom that the species has changed, in eV", "methods_and_checks": ["Plane-wave PAW DFT in VASP 6.6.1, as the difference of total energies with and without a core hole, corrected on a surface for the hole's periodic images. Each functional takes the same structure, which r²SCAN+rVV10 in our DFT code relaxed, mostly from a learned potential's proposal. Each element's binding energies are tied to one measured line, so the functionals' agreement on their size shows little, and it's their changes between members that test them. The runs have a frozen core, and on our test molecules r²SCAN's 2p shifts of Al, Si, P and S were on average 6 to 7% larger than all-electron PySCF's, by up to 0.6 eV, and some metals' were off by as large a share or more. A small shift whose initial- and final-state parts nearly cancel can be off by a larger one. A member with unlike atoms of an element gives the sort that its note names. Unless the quantity names an element, that atom can be of another element from one member to the next, as the one that binds comes first. Outside metals each face has its own zero, its vacuum level, so a change of binding energy between faces includes that of their potentials, and spectra wouldn't show it as it stands. Members can differ in their site and coverage, and their own records have the known errors."], "members": [{"member": "SiHMe3", "note": "4f7/2 of surface Hf bonded to 3 O, 4 F and H; its sort is unchecked against measurements", "r²SCAN": 0.83, "HSE06": 0.86, "PBEsol": 0.77}, {"member": "SiMe3Cl", "note": "4f7/2 of surface Hf bonded to 3 O and 3 F, and to Cl of the species; its sort is unchecked against measurements", "r²SCAN": 0.86, "HSE06": 0.89, "PBEsol": 0.8}, {"member": "SiMe3(OMe)", "note": "4f7/2 of surface Hf bonded to 5 F and 2 O, and to O of the species; its own record has a doubt; its sort is unchecked against measurements. Its energy was slow to settle, probably as electrons drifted into a level that the hole pulls down, so every functional's value may include some or all of that transfer.", "r²SCAN": 2.02, "HSE06": 2.11, "PBEsol": 1.91}, {"member": "SiMe3(NMe2)", "note": "4f7/2 of surface Hf bonded to 5 F and O, and to N of the species; its sort is unchecked against measurements", "r²SCAN": 1.17, "HSE06": 1.2, "PBEsol": 1.13}], "agreement": {"margin": 0.1, "all methods": {"on_each_member's_sign": {"agree": 4, "disagree": 0}, "on_each_pair's_order": {"agree": 5, "disagree": 0, "too_close_to_tell": 1}}, "HSE06 against r²SCAN": {"on_each_member's_sign": {"agree": 4, "disagree": 0}, "on_each_pair's_order": {"agree": 5, "disagree": 0, "too_close_to_tell": 1}, "mean_difference": 0.045, "mean_absolute_difference_as_percent_of_the_mean_size": 3.7, "mean_absolute_difference_in_changes_between_members_as_percent_of_their_mean_size": 4.6}, "PBEsol against r²SCAN": {"on_each_member's_sign": {"agree": 4, "disagree": 0}, "on_each_pair's_order": {"agree": 5, "disagree": 0, "too_close_to_tell": 1}, "mean_difference": -0.0675, "mean_absolute_difference_as_percent_of_the_mean_size": 5.5, "mean_absolute_difference_in_changes_between_members_as_percent_of_their_mean_size": 5.4}}}]}